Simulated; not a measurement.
{"formula": "K2LiAlF6", "space_group": "Fm-3m", "property": "Seebeck coefficient against doping and temperature", "of": {"carriers": "holes"}, "method": {"name": "Boltzmann equation at a constant relaxation time, on r²SCAN's bands with spin–orbit coupling", "program": "The DFT code and BoltzTraP2 26.3.1", "known_error": "In our only tests with gaps over 1 eV in r²SCAN, on three oxides and TiCoSb, whose gaps reach 2.2 eV, it fell short of all 14 measured coefficients, typically by a third."}, "notes": ["BoltzTraP2 interpolated the bands from 45 k-points that symmetry leaves distinct, and misses further points near the edges by about 1 meV.", "Each mass is that of one parabolic band with as many holes and the same conductivity or Seebeck coefficient.", "While one sign of carrier conducts, the coefficient depends on how the relaxation time changes with energy, and not on its length. The second set of values has scattering in proportion to the density of states, which in doped crystals missed measurements by more, nearly always falling short, and sometimes had the wrong sign.", "Doping only moves the Fermi level in the static crystal's bands, which is crude at 10²¹ per cm³. Phonon drag and polarons are left out, and whether the crystal can be so doped or so heated isn't calculated.", "The remaining notes are on the crystal's structure and ground state.", "The gap of a halide in r²SCAN is typically 25 to 35% too narrow, by our tests."], "caution": "Some of these results are doubtful; see the notes after them.", "values": {"net_doping_per_cm3": [1e+18, 1e+19, 1e+20, 1e+21], "seebeck_coefficient_microvolt_per_K": {"300 K": [816, 618, 420, 224], "600 K": [869, 671, 472, 273], "900 K": [898, 700, 501, 302]}, "seebeck_coefficient_with_scattering_by_density_of_states_microvolt_per_K": {"300 K": [771, 573, 377, 196], "600 K": [847, 649, 451, 254], "900 K": [882, 683, 485, 287]}, "conductivity_over_relaxation_time_1e18_per_ohm_m_s": {"300 K": [0.0064, 0.064, 0.64, 6.3], "600 K": [0.0054, 0.054, 0.54, 5.3], "900 K": [0.0045, 0.045, 0.45, 4.4]}, "fermi_level_below_the_valence_band_top_eV": {"300 K": [-0.18, -0.12, -0.06, 0.01], "600 K": [-0.41, -0.29, -0.17, -0.05], "900 K": [-0.66, -0.49, -0.31, -0.12]}, "conductivity_mass_in_electron_masses": {"300 K": [4.4, 4.4, 4.4, 4.5], "600 K": [5.2, 5.2, 5.2, 5.3], "900 K": [6.3, 6.3, 6.3, 6.4]}, "seebeck_mass_in_electron_masses": {"300 K": [12, 12, 12, 12], "600 K": [9.2, 9.2, 9.1, 8.9], "900 K": [7.6, 7.6, 7.6, 7.5]}, "highest_power_factor_over_relaxation_time_1e10_W_per_m_K2_s": {"300 K": 32, "600 K": 40, "900 K": 40}, "doping_at_that_power_factor_per_cm3": {"300 K": 1e+21, "600 K": 1e+21, "900 K": 1e+21}, "seebeck_coefficient_at_that_power_factor_microvolt_per_K": {"300 K": 224, "600 K": 273, "900 K": 302}, "gap_of_these_bands_eV": 8.88}, "structure": {"cell": {"a": 7.816}, "sites": [["K", "8c", 0.25, 0.25, 0.25], ["Li", "4a", 0, 0, 0], ["Al", "4b", 0.5, 0.5, 0.5], ["F", "24e", 0.2671, 0, 0]], "relaxed_in": "r²SCAN", "starting_structure": "a measured one from the Crystallography Open Database"}, "ground_state": {"method": "r²SCAN", "program": "dft", "energy_above_hull_meV_per_atom": 0, "magnetic_order": "none"}, "notes_on_the_results": {"notes": ["The bands have a gap of 8.88 eV, against a gap of 8.89 eV without spin–orbit coupling.", "Within 0.3 eV of their top, the valence bands have maxima at Γ (one valley, shared by 2 bands) and at Γ (one valley, 0.03 eV lower).", "The highest power factor is sought among the dopings of 10¹⁷ to 10²¹ per cm³ that give the coefficient the carriers' own sign, and leave the Fermi level within 0.5 eV of the gap. At 300, 600 and 900 K it is still rising at one of those limits."]}, "run_times": {"this_property": ["r²SCAN+SOC single point with band energies, 2 runs (10 atoms, 4×4×4 k-mesh): 7 s (bands at 7 k-points) and 9 s (bands at 20 k-points) on 4 vCPUs (AMD EPYC).", "r²SCAN+SOC single point with band energies (10 atoms, 4×4×4 k-mesh, bands at 46 k-points): 6 s on 16 vCPUs (AMD EPYC).", "BoltzTraP2, band interpolation and Boltzmann transport (10 atoms, 10 bands, 45 irreducible k-points): 8 s on 4 vCPUs (AMD EPYC).", "BoltzTraP2, band interpolation and search for valleys (10 atoms, 10 bands, 45 irreducible k-points): 3 s on 4 vCPUs (AMD EPYC).", "Together these used 3.4 vCPU-minutes."]}}